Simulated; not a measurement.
{"formula": "NaAsTeO6", "space_group": "P-31c", "property": "Bader charges", "method": {"name": "r²SCAN, with Bader's analysis of the density", "program": "our DFT code", "known_error": "In our tests on over 100 crystals, our DFT code's and VASP's mean charges of an element differed by 0.01 e in the median, and by about 0.3 e at most, in perchlorates, where our DFT code's match a calculation with all the electrons."}, "notes": ["A Bader charge is not an oxidation state: in a salt it's usually smaller, and in an alloy it also counts how the atoms share the space.", "Our own script averages the atoms' charges, and gives any maximum of the density on a bond between two like atoms of a non-metal or metalloid to those atoms.", "The values leave out spin–orbit coupling.", "The remaining notes are on the crystal's structure and ground state.", "The gap in r²SCAN is typically 20 to 30% too narrow, by our tests."], "structure": {"cell": {"a": 4.995, "c": 10.331}, "sites": [["Na", "2b", 0, 0, 0], ["As", "2c", "1/3", "2/3", 0.25], ["Te", "2d", "2/3", "1/3", 0.25], ["O", "12i", 0.0134, 0.3827, 0.148]], "relaxed_in": "r²SCAN", "starting_structure": "a calculated one from the Alexandria database"}, "values": {"mean_charges_e": {"Na": 0.91, "As": 2.85, "Te": 3.41, "O": -1.19}, "mean_basin_volumes_Å3": {"Na": 8.6, "As": 6.0, "Te": 8.7, "O": 14.7}}, "ground_state": {"method": "r²SCAN", "program": "our DFT code", "energy_above_hull_meV_per_atom": 0, "magnetic_order": "none"}, "run_times": {"this_property": ["Our DFT code, r²SCAN single point with Bader charges (18 atoms, 256 k-points): 36 s on 4 vCPUs (Intel Xeon)."]}}